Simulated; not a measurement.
{"formula": "LaSbO4", "space_group": "P2_1/c", "property": "orbital make-up of the electronic states", "method": {"name": "r²SCAN, with Löwdin's projections of the states", "program": "our DFT code", "known_error": "In our tests on 61 crystals, our DFT code and VASP agreed within 0.05 eV on a centre and 1 point on a share nine times in ten, but another choice of orbitals often changes a share by 10 to 60% of itself, and typically moves a centre by 0.1 eV, or by 0.3 for an early metal's d and 0.7 for a metal's p."}, "notes": ["Our DFT code projects the states on free atoms' orbitals, made orthogonal by Löwdin's method, and our own script averages over energy, so counts and shares are approximate.", "A shell's centre is the mean energy of the middle 80% of its filled states, over all its element's atoms, and its marks are the means around their 10% and 90% points. Its count includes its share of the bonds, so a formally empty shell has one too.", "What a shell has below the lowest energy that is counted, as in the 2s bands of N, O and F, is left out, so its count can be short.", "Energies are from the valence-band top, and states are counted down to −12 eV, or −17 for Sb 5s. A shell may have gaps between its marks, so its centre is a mean and needn't be a level. Weight in a distant band can pull a mark far out, and the centre too.", "The shares of the highest filled and the lowest empty state are means over any states that are degenerate with them. Those within 0.3 eV can differ, since a flatter band nearby can outweigh that state.", "The rest of the states lies in shells that aren't named, such as most elements' outer s, or in no orbital, as between the atoms. Most metals' empty p shells aren't projected on, so their neighbours' counts and shares take in part of that weight.", "The d shell of La is wide enough to take in part of the neighbours' states, so its weight in the filled states can be too high.", "The f shell of La is empty in the free atom, so its count is mixed in from other states, and its weight in the filled states depends much on the projection.", "These states are calculated without spin–orbit coupling, which would split Sb 5p.", "The remaining notes are on the crystal's structure and ground state.", "A crystal with this formula and space group has been made, but this one began from another, predicted structure, and needn't have the same arrangement of atoms.", "The gap in r²SCAN is typically 20 to 30% too narrow, by our tests."], "structure": {"cell": {"a": 7.731, "b": 5.602, "c": 7.785, "beta": 101.72}, "sites": [["La", "4e", 0.1556, 0.2299, 0.404], ["Sb", "4e", 0.3352, 0.7342, 0.2016], ["O", "4e", 0.122, 0.5266, 0.1728], ["O", "4e", 0.1701, 0.5038, 0.6363], ["O", "4e", 0.3319, 0.6567, 0.9488], ["O", "4e", 0.4444, 0.083, 0.7882]], "relaxed_in": "r²SCAN", "starting_structure": "a calculated one from the Alexandria database"}, "values": {"filled_shells": {"La 5d": {"electrons_per_atom": 1.1, "centre_eV": -2.14, "lower_mark_eV": -4.2, "upper_mark_eV": -0.7}, "La 4f": {"electrons_per_atom": 0.2, "centre_eV": -1.15, "lower_mark_eV": -3.4, "upper_mark_eV": -0.2}, "Sb 5s": {"electrons_per_atom": 0.7, "centre_eV": -7.71, "lower_mark_eV": -9.8, "upper_mark_eV": -4.6}, "Sb 5p": {"electrons_per_atom": 1.1, "centre_eV": -4.28, "lower_mark_eV": -6.4, "upper_mark_eV": -2.5}, "O 2p": {"electrons_per_atom": 4.9, "centre_eV": -1.8, "lower_mark_eV": -4.9, "upper_mark_eV": -0.4}}, "shares_within_0.3_eV_of_the_valence_band_top_percent": {"O 2p": 93, "La 4f": 2, "La 5d": 2, "the rest": 3}, "shares_within_0.3_eV_of_the_conduction_band_bottom_percent": {"O 2p": 35, "Sb 5s": 34, "Sb 5p": 4, "La 4f": 2, "La 5d": 2, "the rest": 23}, "shares_of_the_highest_filled_state_percent": {"O 2p": 95, "La 4f": 1, "La 5d": 1, "the rest": 3}, "shares_of_the_lowest_empty_state_percent": {"O 2p": 32, "Sb 5s": 31, "Sb 5p": 3, "La 4f": 2, "the rest": 32}}, "ground_state": {"method": "r²SCAN", "program": "our DFT code", "energy_above_hull_meV_per_atom": 0, "magnetic_order": "none"}, "run_times": {"this_property": ["Our DFT code, r²SCAN single point with density of states (24 atoms, 80 k-points, 640-point k-mesh for the density of states): 66 s on 16 vCPUs (AMD EPYC)."]}}